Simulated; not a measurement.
{"formula": "La2Pt2SbP", "space_group": "P3m1", "property": "orbital make-up of the electronic states", "method": {"name": "r²SCAN, with Löwdin's projections of the states", "program": "our DFT code", "known_error": "In our tests on 61 crystals, our DFT code and VASP agreed within 0.05 eV on a centre and 1 point on a share nine times in ten, but another choice of orbitals often changes a share by 10 to 60% of itself, and typically moves a centre by 0.1 eV, or by 0.3 for an early metal's d and 0.7 for a metal's p."}, "notes": ["Our DFT code projects the states on free atoms' orbitals, made orthogonal by Löwdin's method, and our own script averages over energy, so counts and shares are approximate.", "A shell's centre is the mean energy of the middle 80% of its filled states, over all its element's atoms, and its marks are the means around their 10% and 90% points. Its count includes its share of the bonds, so a formally empty shell has one too.", "Energies are from the Fermi level, and states are counted down to −12 eV, or −17 for La 5d, Sb 5s, Sb 5p and P 3p. A shell may have gaps between its marks, so its centre is a mean and needn't be a level. Weight in a distant band can pull a mark far out, and the centre too.", "Densities of states are of both spins, and are converged to about 5%, except beside narrow peaks and in dips. Those at the Fermi level are averaged over about 0.1 eV, so beside a steep edge they take in its tail.", "The rest of the states lies in shells that aren't named, such as most elements' outer s, or in no orbital, as between the atoms. Most metals' empty p shells aren't projected on, so their neighbours' counts and shares take in part of that weight.", "The d shell of La is wide enough to take in part of the neighbours' states, so its weight in the filled states and at the Fermi level can be too high.", "The f shell of La is empty in the free atom, so its count is mixed in from other states, and its weight in the filled states and at the Fermi level depends much on the projection.", "These states are calculated without spin–orbit coupling, which would split Pt 5d and Sb 5p."], "values": {"filled_shells": {"La 5d": {"electrons_per_atom": 2.0, "centre_eV": -3.17, "lower_mark_eV": null, "upper_mark_eV": -0.8}, "La 4f": {"electrons_per_atom": 0.2, "centre_eV": -2.25, "lower_mark_eV": -5.1, "upper_mark_eV": -0.6}, "Pt 5d": {"electrons_per_atom": 9.0, "centre_eV": -3.68, "lower_mark_eV": -5.3, "upper_mark_eV": -1.9}, "Sb 5s": {"electrons_per_atom": 1.5, "centre_eV": -10.25, "lower_mark_eV": -10.9, "upper_mark_eV": -5.6}, "Sb 5p": {"electrons_per_atom": 3.6, "centre_eV": -3.42, "lower_mark_eV": -5.8, "upper_mark_eV": -1.0}, "P 3p": {"electrons_per_atom": 3.7, "centre_eV": -3.69, "lower_mark_eV": -6.0, "upper_mark_eV": -1.3}}, "states_at_the_fermi_level_per_eV_per_atom": 0.34, "mean_states_per_eV_per_atom_in_ranges_from_the_fermi_level": {"−1.5 to 0 eV": 0.49, "−0.3 to 0 eV": 0.21, "0 to 0.3 eV": 0.58, "0 to 1.5 eV": 0.49}, "shares_at_the_fermi_level_percent": {"La 5d": 58, "Pt 5d": 9, "Sb 5p": 7, "La 4f": 5, "P 3p": 4, "the rest": 16}, "states_at_the_fermi_level_per_eV_per_atom_of_its_element": {"La 5d": 0.6, "La 4f": 0.052, "Pt 5d": 0.093, "Sb 5s": 0.01, "Sb 5p": 0.15, "P 3p": 0.091}}, "structure": {"cell": {"a": 4.413, "c": 8.375}, "sites": [["La", "1a", 0, 0, 0], ["La", "1a", 0, 0, 0.4688], ["Pt", "1b", "1/3", "2/3", 0.23], ["Pt", "1c", "2/3", "1/3", 0.7107], ["Sb", "1b", "1/3", "2/3", 0.7447], ["P", "1c", "2/3", "1/3", 0.2297]], "relaxed_in": "r²SCAN", "starting_structure": "a calculated one from the Open Quantum Materials Database"}, "ground_state": {"method": "r²SCAN", "program": "our DFT code", "energy_above_hull_meV_per_atom": 57, "magnetic_order": "none"}, "notes_on_the_results": {"notes": ["Part of La 5d lies far down, among the s bands, which pull its lower mark down to −8.0 eV, so that isn't given as a value.", "Within 1.5 eV of the Fermi level the density of states, per eV and atom and averaged over about 0.1 eV, is highest (0.98) at −1.10 eV. Within 1.5 eV of the Fermi level it is lowest (0.10) at +1.30 eV."]}, "run_times": {"this_property": ["Our DFT code, r²SCAN single point with density of states (6 atoms, 405 k-points, 2,312-point k-mesh for the density of states): 24 s on 16 vCPUs (AMD EPYC)."]}}